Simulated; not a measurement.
{"formula": "K3AcSc2Te6", "space_group": "C2/m", "property": "electric field gradients and quadrupole couplings", "method": {"name": "r²SCAN+rVV10", "program": "dft", "known_error": "In our tests on 74 crystals, 83 quadrupole couplings of various elements lay typically 10% from the measured ones, and within 25% four times in five, though small ones can be far off."}, "notes": ["The gradients are for atoms at rest. Vzz is the tensor's principal value of largest size. A coupling is the size of eQVzz/h, for the isotope's tabulated quadrupole moment Q (Stone, IAEA, INDC(NDS)-0833, 2021). A site's number counts its element's sites in the structure's order.", "Spin–orbit coupling is left out, which can move the gradients at and beside Te. In our tests it moved some heavy elements' by next to nothing, and Bi's in Bi₂Se₃ by over half.", "We haven't compared a gradient at Ac with measurement, so the known error doesn't cover it.", "The remaining notes are on the crystal's structure and ground state.", "The gap in r²SCAN+rVV10 is typically 20 to 30% too narrow, by our tests.", "With spin–orbit coupling a gap in r²SCAN+rVV10 is usually too narrow, so it needn't be nearer the real one than the gap without."], "caution": "Some of these results are doubtful; see the notes after them.", "structure": {"cell": {"a": 7.735, "b": 13.408, "c": 8.511, "beta": 107.89}, "sites": [["K", "2a", 0, 0, 0], ["K", "4g", 0, 0.3424, 0], ["Sc", "4h", 0, 0.168, 0.5], ["Ac", "2d", 0, 0.5, 0.5], ["Te", "4i", 0.2057, 0, 0.7059], ["Te", "8j", 0.2479, 0.1816, 0.2909]], "relaxed_in": "r²SCAN+rVV10", "starting_structure": "a calculated one from the Alexandria database"}, "values": {"sites": {"K1": {"Vzz_1e21_V_per_m2": -1.65, "asymmetry": 0.04, "isotope": "39K", "quadrupole_coupling_size_MHz": 2.4, "highest_NQR_line_MHz": 1.2}, "K2": {"Vzz_1e21_V_per_m2": -1.17, "asymmetry": 0.51, "isotope": "39K", "quadrupole_coupling_size_MHz": 1.7, "highest_NQR_line_MHz": 0.887}, "Sc": {"Vzz_1e21_V_per_m2": -0.091, "asymmetry": 0.99, "isotope": "45Sc", "quadrupole_coupling_size_MHz": 0.484, "highest_NQR_line_MHz": 0.093}, "Ac": {"Vzz_1e21_V_per_m2": 7.7, "asymmetry": 0.08}, "Te1": {"Vzz_1e21_V_per_m2": -8.57, "asymmetry": 0.28}, "Te2": {"Vzz_1e21_V_per_m2": -8.31, "asymmetry": 0.26}}}, "ground_state": {"method": "r²SCAN+rVV10", "program": "dft", "energy_above_hull_meV_per_atom": 30, "magnetic_order": "none"}, "notes_on_the_results": {"notes": ["Where the asymmetry is near 1, Vzz's sign and axis say little."]}, "run_times": {"this_property": ["r²SCAN+rVV10 single point with electric field gradients (12 atoms, 100 k-points): 17 s on 16 vCPUs (Intel Xeon)."]}}